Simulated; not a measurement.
{"formula": "MgCdSe2", "space_group": "Pmn2_1", "property": "band gap", "method": {"name": "HSE06, without phonons or spin–orbit coupling, but for the values that name the coupling", "program": "dft", "known_error": "In our tests on 150 semiconductors to which it gave 1 to 4 eV, HSE06 missed the measured gap by 0.3 eV on average, and was up to about 1 eV too narrow in ionic ones."}, "notes": ["Coordinates of k are in the reciprocal axes of the conventional cell."], "caution": "The crystal's structure or ground state is in some doubt; see the notes after the results.", "values": {"band_gap_eV": 1.91, "gap_type": "indirect, but nearly direct", "valence_top_at": "zone-boundary point k = (0, 0.5, 0)", "conduction_bottom_at": "Γ", "least_direct_gap_eV": 1.92, "least_direct_gap_at": "Γ", "band_gap_with_spin_orbit_eV": 1.88}, "structure": {"cell": {"a": 3.899, "b": 8.083, "c": 6.37}, "sites": [["Mg", "2a", 0, 0.098, 0], ["Cd", "2a", 0, 0.3815, 0.3955], ["Se", "2a", 0, 0.1021, 0.5982], ["Se", "2a", 0, 0.6583, 0.6]], "relaxed_in": "r²SCAN+rVV10", "starting_structure": "a calculated one from the Alexandria database"}, "ground_state": {"method": "r²SCAN+rVV10", "program": "dft", "energy_above_hull_meV_per_atom": 80, "band_gap_eV": 1.5, "magnetic_order": "none"}, "notes_on_the_results": {"notes": ["The gap with spin–orbit coupling is HSE06's, less the 0.03 eV that the coupling takes from the gap in r²SCAN on this structure.", "The remaining notes are on the crystal's structure and ground state.", "The crystal's relaxation began in space group P2_1 with 8 atoms in the primitive cell, and ended within 0.03 Å of the higher symmetry of space group Pmn2_1.", "Another structure of this formula, one built by analogy in space group P-4m2, lies 66 meV per atom below the crystal."]}, "run_times": {"this_property": ["HSE06 single point with band energies (8 atoms, 84 k-points, bands at 3 k-points): 27 s on 16 vCPUs (AMD EPYC).", "r²SCAN single point, 2 runs (8 atoms): 9 s (54 k-points) and 23 s (200 k-points) on 4 vCPUs (AMD EPYC).", "r²SCAN single point with band energies, 2 runs (8 atoms, 54 k-points): 12 s (bands at 20 k-points) and 24 s (bands at 120 k-points) on 4 vCPUs (AMD EPYC).", "r²SCAN+SOC single point with band energies (8 atoms, 54 k-points, with a search for the band edges over many further k-points): 29 s on 16 vCPUs (AMD EPYC).", "Together these used 19 vCPU-minutes.", "Of these, the runs added for a study of the band edges with spin–orbit coupling (methods run: r²SCAN, r²SCAN+SOC) used 12 vCPU-minutes.", "A calculation may also rest on runs that weren't added for it."]}}